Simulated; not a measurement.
{"fragment": "AlH3(N(CH3)3)", "formula": "AlC3H12N", "covered_by": "acac*, 4 in the cell, or 2.2 a nm²", "abbreviations": {"acac": "acetylacetonate, C5H7O2"}, "face": "θ-CuAl₂(001)", "about": "Part of a network of reactions for the thermal atomic layer deposition of CuAl2 on itself. The slab was cut from the crystal at rev-vdW-DF2's lattice (a = 6.044, c = 4.870 Å), and is 7.1 Å thick, with its lowest 55% of atoms held and Al outermost. In rev-vdW-DF2 it had the lowest surface energy of 29 endings of 9 low-index faces that aren't polar, each in its smallest cell, at chemical potentials midway between those of the film's equilibria with its two neighbouring solids. In rev-vdW-DF2's tests of this slab with Cl, CO and an adatom, a finer k-mesh than the energies' moved an energy of adsorption by up to 0.07 eV (5.8%), a wider cell (where the site was the same) by 0.02 eV (1.8%), and more held layers by 0.10 eV (8.0%), where the percentages are of those energies' mean size. The film is taken to be this form of the crystal, though it may grow in another, or be amorphous.", "method": "Plane-wave PAW DFT in our DFT code. rev-vdW-DF2 made the structures and vibrations, from starts that learned potentials proposed, and r²SCAN+rVV10, optB88-vdW and RPBE are single points on those structures. optB88-vdW is close kin to rev-vdW-DF2, so their agreement shows little. RPBE has no dispersion, so it binds large fragments too weakly, to the slab and to each other. A star marks what is adsorbed. Energies are electronic, with no zero-point energy unless they say so. PET-MAD ran with D3 dispersion. The slab is Al80Cu30, with its lowest 60 atoms held, in a cell of 1.83 nm² by 27.5 Å, with a dipole correction. Its k-mesh is 2×2 shifted for structures and 3×3 for energies, which are extrapolated from a Gaussian smearing of 0.2 eV. Each energy had a search for lower electronic states. rev-vdW-DF2's also tested for a magnet, and the other methods have spin only where it found one. In a bond or a structure the slab's atoms are marked (s) and the layer's (l), and z is from the slab's highest atom under the layer alone. Atoms count as bonded within 1.22 times the sum of their covalent radii plus 0.1 Å, and hollows of different stacking aren't told apart. Wavenumbers are with the slab held still, so by the reduced mass the stretch of a bond to one of its atoms is too low, by up to about half where that atom is much the lighter. The layer is held still too, so the stretch of a heavy atom's bond to one of its light atoms can be several times too low. The layer's copies are spectators, and whatever the equation names is added to them. Every structure has that same count, which stay whole on the slab but are arranged anew, and its energy is taken against the layer alone, as its own search arranged it, which needn't be the lowest way. What is added can squeeze the spectators into the rest of a small cell, which can cost more than on a wide face at this coverage. Only a metal atom that is added, bare or in a complex, may bond to spectators, and not if one of its ligands is their like. Any other bond to one counts as another species, and so as another step. Whether such a layer would form, or last at a process's temperature, isn't tested here.", "the_layer_alone_in_rev-vdW-DF2": {"copies_by_their_bonds": {"C to 1 Al; O to 1 Al; O to 2 Al": 4}}, "known_errors": ["Against 9 binding energies of H, O and small molecules on Ru, Rh and Ir, derived from measurements, the mean absolute error was 0.33 eV (29% of the mean size) in rev-vdW-DF2, 0.49 (43%) in r²SCAN+rVV10, 0.33 (29%) in optB88-vdW and 0.29 (25%) in RPBE. In rev-vdW-DF2, all of them were too strong. RPBE's error is mostly that of NH₃ and two alkanes, which it binds too weakly or not at all. In rev-vdW-DF2, 7 differences between them of over 0.2 eV (0.61 on average) were 25% off, and 100% had the right sign. So rev-vdW-DF2 missed our pass mark (0.2 eV and 25%, with differences under 50% off and 85% right in sign). Trends between faces are barely tested. No measured case had a halogen, a precursor or a large ligand, or was on Mo or a compound.", "In all 26 whole reactions that were checked against tabulated enthalpies (of metal halides, carbonyls and RuO₄), all four methods put the way from the gaseous precursor to the film too far uphill, by a mean 1.6 to 1.9 eV a molecule (47% to 57% of the mean size). Their spread doesn't show this error, and how it's shared among the steps is unknown.", "That check is of clean faces. Among spectators only two values were checked, water's binding among O on Ru and CO's barrier to burning among O on Rh (with 0.44 of a layer, against the measured 0.5), and the mean absolute error was 0.18 eV (20% of the mean size) in rev-vdW-DF2, 0.33 (37%) in r²SCAN+rVV10, 0.18 (21%) in optB88-vdW and 0.27 (30%) in RPBE. These are too few for a pass.", "A lower arrangement may exist. A fragment that is no step's reactant has seldom had such a start.", "Of 161 random states and tops on covered faces, a search twice as long from another seed found one lower by over 0.1 eV for 29 (18%), by 1.12 eV at most, and only a higher one for 25. It found one for 1 of the 2 that had none.", "In 14 random cases with no spin in the narrower cells, VASP's r²SCAN+rVV10 gave the saddles' heights over their two ends within 0.008 eV of this program's on average (1.0% of their mean size), and 0.04 eV at worst."], "search": "The learned potential PET-MAD relaxed 56 starts, and then 48 changes to the lowest. The starts brought the free molecule down onto the layer or into a hole in it, or took its poses from the clean face, so a lower form may lie behind a barrier. Some were set aside, as a spectator broke up (2 starts); one of the slab's atoms left its site (1 start). Another learned potential relaxed the lowest again. DFT relaxed 5 of the proposed structures.", "reaction": "AlH3(N(CH3)3)(g) → AlH3(N(CH3)3)*", "its_energy_eV": {"covered": {"rev-vdW-DF2": -1.36, "r²SCAN+rVV10": -1.58, "optB88-vdW": -1.55, "RPBE": 0.49, "range": "2.07 eV, 166% of their mean size (0.22 eV without RPBE)", "signs": "differ, but only by RPBE's"}, "clean": {"rev-vdW-DF2": -1.75, "r²SCAN+rVV10": -2.0, "optB88-vdW": -1.72, "RPBE": -1.04}}, "rise_from_the_clean_face_eV": {"rev-vdW-DF2": 0.38, "r²SCAN+rVV10": 0.42, "optB88-vdW": 0.17, "RPBE": 1.53, "range": "1.36 eV, 218% of their mean size (0.25 eV without RPBE)", "signs": "agree"}, "entrance": "PET-MAD pressed the molecule through the layer onto the slab and lifted it off in several ways, and DFT relaxed only the highest point of the lowest one or two, with the height of its centre held and springs that keep its bonds from stretching far, which can raise it. A point whose layer then moved by over 0.8 Å is passed over, so the easiest way in may be lower. It lay 4.1 Å from the slab, and at -0.35 eV against the free molecule in rev-vdW-DF2. So no clear barrier over the gas was seen, but the potential may hide one further in. The layer moved by up to 0.7 Å in that relaxation, so a point further in may lie higher.", "in_rev-vdW-DF2": {"bonded": "Al to 4 Al and 1 Cu; H to 1 Al (×3)", "bonded_on_the_clean_face": "Al to 4 Al and 1 Cu; H to 1 Al (×3)", "bonds_to_the_slab_Å": {"Al1–Cu(s)": [2.58], "Al1–Al(s)": [2.71, 2.74, 2.78, 2.8], "H15–Al(s)": [1.77], "H16–Al(s)": [1.76], "H17–Al(s)": [1.74]}, "own_bonds_Å": {"Al1–N6": 2.12, "C2–N6": 1.48, "N6–C7": 1.48, "N6–C11": 1.48, "Al1–H15": 1.77, "Al1–H16": 1.73, "Al1–H17": 1.8}, "bader_charge_e": -0.69, "bader_charges_e": {"Al1": 1.81, "C2": 0.3, "N6": -1.11, "C7": 0.28, "C11": 0.28}, "work_function_eV": {"the_layer_alone": 3.61, "with_it": 2.73}, "wavenumbers_cm-1": "58 66 81 122 162 185 244 253 281 292 301 317 415 419 474 512 593 695 799 984 991 1035 1067 1079 1081 1169 1207 1210 1228 1234 1241 1348 1386 1388 1400 1420 1427 1430 1434 1447 1450 1461 2904 2914 2918 3002 3006 3012 3035 3043 3047", "to_the_nearest_spectators_Å": ["H15–H(l) 2.27", "H9–H(l) 2.29", "H10–H(l) 2.34"], "structure_Å": "Al1 0.00 0.00 1.30; C2 -1.22 0.32 4.01; H3 -2.04 -0.30 3.65; H4 -1.40 1.36 3.70; H5 -1.17 0.27 5.11; N6 0.05 -0.14 3.42; C7 0.29 -1.56 3.78; H8 0.35 -1.67 4.87; H9 -0.53 -2.17 3.38; H10 1.22 -1.90 3.31; C11 1.17 0.69 3.92; H12 2.11 0.39 3.42; H13 0.97 1.74 3.68; H14 1.27 0.57 5.01; H15 0.22 1.75 1.43; H16 1.72 -0.18 1.31; H17 -1.75 0.40 1.40; Cu(s) -0.04 0.05 -1.28; Al(s) 2.26 0.31 -0.29; Al(s) -0.08 -2.34 -0.07; Al(s) -0.03 2.35 -0.22; Al(s) -2.32 -0.12 -0.16; H(l) 1.53 3.54 1.89; H(l) -2.39 -3.52 3.41; H(l) 3.34 -2.49 2.53"}, "notes": ["Some of the clean face's values are from a cell of another width."], "notes_on_the_results": {"doubts": ["AlH3(N(CH3)3)*, with the layer, moves an atom of the slab by about 1.1 Å, so it doesn't simply lie on the face as that was cut."]}, "run_times": ["a search for a fragment's layers with the learned potential PET-MAD (250 atoms): 6,349 s on 16 vCPUs (AMD EPYC).", "anneals by molecular dynamics, and relaxations with a learned potential, and not DFT (166 atoms): 135 s on one shared H100.", "relaxations with a learned potential, and not DFT, 2 runs (166 to 183 atoms): 3 to 4 s each on one shared H100.", "rev-vdW-DF2 relaxation of a slab in our DFT code, 10 runs (166 to 183 atoms): 133 to 976 s each on 16 vCPUs (AMD EPYC, Intel Xeon).", "rev-vdW-DF2 single point on a slab in our DFT code, with a search for lower electronic states, 6 runs (166 to 183 atoms): 59 to 848 s each on 16 vCPUs (AMD EPYC, Intel Xeon).", "a search for a fragment's poses with the learned potential PET-MAD (127 atoms): 2,120 s on 16 vCPUs (Intel Xeon).", "a search for a fragment's poses among spectators with the learned potential PET-MAD (183 atoms): 2,307 s on 16 vCPUs (AMD EPYC).", "r²SCAN+rVV10 single point on a slab in our DFT code, with a search for lower electronic states, 4 runs (166 to 183 atoms): 267 to 396 s each on 16 vCPUs (AMD EPYC, Intel Xeon).", "optB88-vdW single point on a slab in our DFT code, with a search for lower electronic states, 4 runs (166 to 183 atoms): 76 to 239 s each on 16 vCPUs (AMD EPYC, Intel Xeon).", "RPBE single point on a slab in our DFT code, with a search for lower electronic states, 4 runs (166 to 183 atoms): 63 to 177 s each on 16 vCPUs (AMD EPYC, Intel Xeon).", "rev-vdW-DF2 force constants of an adsorbate by finite differences in our DFT code, 3 runs (183 atoms): 818 to 2,192 s each on 16 vCPUs (AMD EPYC, Intel Xeon).", "rev-vdW-DF2 relaxation with a molecule's height held in our DFT code, with the learned potential PET-MAD choosing the steps, 2 runs (183 atoms): 196 to 606 s each on 16 vCPUs (AMD EPYC)."]}